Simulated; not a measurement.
{"formula": "NaCeAgSe3", "space_group": "P2_1/m", "property": "electric field gradients and quadrupole couplings", "method": {"name": "r²SCAN+rVV10", "program": "dft", "known_error": "In our tests on 74 crystals, 83 quadrupole couplings of various elements lay typically 10% from the measured ones, and within 25% four times in five, though small ones can be far off."}, "notes": ["The gradients are for atoms at rest. Vzz is the tensor's principal value of largest size. A coupling is the size of eQVzz/h, for the isotope's tabulated quadrupole moment Q (Stone, IAEA, INDC(NDS)-0833, 2021). A site's number counts its element's sites in the structure's order.", "Spin–orbit coupling is left out, which can move the gradients at and beside Ce. In our tests it moved some heavy elements' by next to nothing, and Bi's in Bi₂Se₃ by over half.", "The remaining notes are on the crystal's structure and ground state.", "r²SCAN leaves the 4f electron of trivalent Ce at the Fermi level, which can make an insulator a metal. A partly filled 4f shell has several states in r²SCAN, and a calculation can end in one that is up to 0.1 eV per atom above the lowest.", "r²SCAN+rVV10 puts Cu's and Ag's filled d levels too high, so such a compound's gap is typically 0.6 to 1.1 eV too narrow, and can close."], "caution": "The crystal's structure or ground state is in some doubt; see the notes after the results.", "values": {"sites": {"Na": {"Vzz_1e21_V_per_m2": 0.36, "asymmetry": 0.18, "Vzz_axis": "towards a neighbouring Se", "isotope": "23Na", "quadrupole_coupling_size_MHz": 0.915, "highest_NQR_line_MHz": 0.46}, "Ag": {"Vzz_1e21_V_per_m2": 2.5, "asymmetry": 0.33}, "Ce": {"Vzz_1e21_V_per_m2": null}, "Se1": {"Vzz_1e21_V_per_m2": 11.3, "asymmetry": 0.07}, "Se2": {"Vzz_1e21_V_per_m2": -1.11, "asymmetry": 0.02}, "Se3": {"Vzz_1e21_V_per_m2": -13.8, "asymmetry": 0.76}}}, "structure": {"cell": {"a": 7.665, "b": 4.202, "c": 9.766, "beta": 103.32}, "sites": [["Na", "2e", 0.2635, 0.25, 0.3062], ["Ag", "2e", 0.0844, 0.25, 0.5867], ["Ce", "2e", 0.6989, 0.25, 0.1595], ["Se", "2e", 0.0549, 0.25, 0.848], ["Se", "2e", 0.5652, 0.25, 0.8556], ["Se", "2e", 0.7163, 0.25, 0.4532]], "relaxed_in": "r²SCAN+rVV10", "starting_structure": "a calculated one from the Alexandria database"}, "ground_state": {"method": "r²SCAN+rVV10", "program": "dft", "energy_above_hull_meV_per_atom": 45, "magnetic_order": "none"}, "notes_on_the_results": {"notes": ["In 10²¹ V/m², Vzz comes out as +5.83 (asymmetry 0.53) at Ce. That isn't given as a value, since the f shell may be partly filled, and this calculation can't be relied on for which of its orbitals are filled.", "The remaining notes are on the crystal's structure and ground state.", "The crystal's relaxation moved far from the starting structure.", "Its Ce comes out tetravalent, with no moment, which is doubtful in a compound without N, O, F or Cl: in our tests Ce was trivalent in all 30 such compounds that had a gap and a measured structure, though most of their formulas ask for that. So the real crystal, if it exists, may have moments on Ce, and then a narrower gap or none, whatever the method's usual error."]}, "run_times": {"this_property": ["r²SCAN+rVV10 single point with electric field gradients (12 atoms, 120 k-points): 15 s on 16 vCPUs (AMD EPYC)."]}}